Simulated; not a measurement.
{"formula": "CsC8", "space_group": "P6/mmm", "property": "relaxed structure and formation energy", "method": {"name": "r²SCAN", "program": "dft", "known_error": "On alloys and other crystals with few anions or none in our tests, it missed measured formation enthalpies by 0.05 eV per atom and volumes by 1.5% on average. Its competing phases and elements may have used one too. Put on one zero, their energies agreed within 0.13 meV per atom in nine of ten, but about one magnetic run in fifty ended in another state."}, "notes": ["A learned potential took the relaxation's first steps, and DFT finished it. No distortion of lower symmetry was looked for, except any that an order of spins or orbitals brings, so the crystal may be unstable against one.", "The hull is built from a list of measured and predicted phases of these elements, in the same method. Most of those were relaxed by a learned potential and then loosely by DFT, which in a few left the potential's cell as it was.", "The states at the Fermi level are averaged over about 0.1 eV.", "A label such as C1 counts that element's sites, in the structure's order.", "The formation energy is relative to bcc Cs and graphite."], "structure": {"cell": {"a": 4.95, "c": 6.047}, "sites": [["Cs", "1a", 0, 0, 0], ["C", "2d", "1/3", "2/3", 0.5], ["C", "6m", 0.1665, 0.333, 0.5]], "relaxed_in": "r²SCAN", "before_relaxation": {"source": "a calculated one from the Materials Project", "space_group": "P6/mmm", "cell": {"a": 4.951, "c": 6.038}, "sites": [["Cs", "1a", 0, 0, 0], ["C", "2d", "1/3", "2/3", 0.5], ["C", "6m", 0.1665, 0.333, 0.5]]}}, "values": {"formation_energy_eV_per_atom": -0.077, "energy_above_hull_meV_per_atom": 0, "cohesive_energy_eV_per_atom": 6.92, "band_gap_eV": 0.0, "states_at_fermi_level_per_eV_per_atom": 0.21, "unenhanced_sommerfeld_coefficient_mJ_per_K2_per_mol_of_atoms": 0.5, "density_g_per_cm3": 2.96, "volume_Å3_per_atom": 14.26, "magnetic_order": "none", "dimensions_of_bonding": 3, "is_polar": false, "nearest_neighbours_Å": {"C–C": 1.43, "Cs–C": 3.34}, "neighbours": {"Cs": "12 C at 3.34 Å", "C1": "3 C at 1.43 Å", "C2": "3 C at 1.43 Å and 2 Cs at 3.34 Å"}, "lowest_mixture_of_other_formulas": [{"formula": "CsC6", "space_group": "P6_3/mmc", "share_of_atoms": 0.778, "formation_energy_eV_per_atom": -0.073, "structure_is_from": "OQMD"}, {"formula": "C", "share_of_atoms": 0.222}], "energy_above_that_mixture_meV_per_atom": -20}, "measured": ["Measured on CsC8 (phase not stated): Sommerfeld coefficient 0.631 mJ/(K²·mol of atoms) (low-temperature specific heat).", "Measured on C8Cs (phase not stated): Sommerfeld coefficient 0.63 mJ/(K²·mol of atoms) (low-temperature specific heat).", "Measured on C8Cs (phase not stated): band gap 0 eV (a metal, no gap).", "Measured on C8Cs (phase not stated): formation enthalpy -84.5 kJ/mol, or -0.0973 eV/atom (from graphite and excess metal).", "Measured on C8Cs (phase not stated): formation enthalpy -83.2 kJ/mol."], "notes_on_the_results": {"notes": ["Another structure of this formula, one built by analogy with a form of RbC₈, in space group Fddd, lies 3 meV per atom below the crystal, which counts as a tie, and has nearly the same volume.", "The relaxed crystal is itself among the listed phases, one from the Materials Project, and the Materials Project or the COD lists a sample in its space group.", "No moments survive from a start with parallel spins."]}, "run_times": {"relaxation_and_ground_state": ["r²SCAN single point, 4 runs (9 atoms): from 5 s (100 k-points, spin-polarised) to 7 s (800 k-points) on 4 vCPUs (AMD EPYC), summing to 24 s.", "r²SCAN relaxation (9 atoms, 384 k-points, 5 steps): 6 s on 4 vCPUs (AMD EPYC).", "r²SCAN relaxation (9 atoms, 800 k-points, 4 steps): 7 s on 16 vCPUs (AMD EPYC).", "r²SCAN single point with band energies (9 atoms, 448 k-points, bands at 150 k-points): 10 s on 4 vCPUs (AMD EPYC).", "Together these used 4.5 vCPU-minutes."]}}